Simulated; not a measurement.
{"formula": "DyAl3(BO3)4", "space_group": "R32", "property": "large polarons", "method": {"name": "r²SCAN, by Fröhlich's model and Feynman's solution of it, from the band masses, the Born charges and the vibrations at Γ", "program": "our DFT code", "known_error": "In our tests on six simple semiconductors and halides, the electrons' coupling lay within 20% of the value that follows from measurements in five (listed by Devreese, arXiv:cond-mat/0004497) and was half of it in CuCl (whose measured phonon we took from memory), and holes, edges of d or f bands and compounds of Pb, Bi or Po weren't tested; none of those tests used our PAW files with 4f in the core."}, "notes": ["With 4f held in the core, the band edges are those of the other electrons, and the real crystal may have a 4f level between them.", "Masses are in electron masses, at the polar phonons' energy from each band edge, and α is the Fröhlich coupling. The model leaves out short-range forces, which can trap a carrier whatever its α.", "Here k is in the reciprocal vectors of the cell that is given.", "The remaining notes are on the crystal's structure and ground state.", "Dy is calculated as trivalent, with its 4f electrons held in the core, so their moment and levels are left out. Its PAW file is pslibrary's, regenerated with an added f projector that was set by agreement with VASP.", "The gap in r²SCAN is usually too narrow, but the 4f levels that are left out, above all Pr's and Tb's, can really lie inside a wide gap, and make the real one narrower still."], "structure": {"cell": {"a": 9.283, "c": 7.219}, "sites": [["Dy", "3a", 0, 0, 0], ["Al", "9d", 0.5557, 0, 0], ["B", "3b", 0, 0, 0.5], ["B", "9e", 0.4431, 0, 0.5], ["O", "9e", 0.5914, 0, 0.5], ["O", "9e", 0.8512, 0, 0.5], ["O", "18f", 0.0331, 0.2169, 0.1879]], "relaxed_in": "r²SCAN", "starting_structure": "a measured one from the Crystallography Open Database"}, "values": {"electron_frohlich_coupling": 5.88, "electron_polaron_binding_meV": null, "electron_polaron_mass_m_e": null, "hole_frohlich_coupling": null, "hole_polaron_binding_meV": null, "hole_polaron_mass_m_e": null, "mean_longitudinal_polar_phonon_meV": 69}, "ground_state": {"method": "r²SCAN", "program": "our DFT code", "energy_above_hull_meV_per_atom": 0, "magnetic_order_without_4f_moments": "none"}, "notes_on_the_results": {"notes": ["ε∞ is 3.08 and ε₀ is 10.2, and 1/ε∞ − 1/ε₀, as a mean over directions, is 0.227. The longitudinal polar modes that screen most lie between 14 and 180 meV. One mean stands for them only roughly.", "Electrons, at a point near k = (0.03, 0, 0.57): the conductivity mass is 3.1, and α uses ⟨√m⟩² = 3.0. Summed over the polar modes, α is 5.88, and with a mean phonon of 71 meV the length √(ħ/2mω) is 4.3 Å. The polaron is bound by 463 meV, and its mass is 29. With the band's anisotropy, the coupling adds to the polaron's mass, to first order, as α = 7.63 would in a round band. By direction and band, the masses run from about 1.1 to 6.1 or more, so one mass stands for them only roughly. The polaron's binding and mass count as no value, since so strongly coupled a carrier may well trap itself and hop, which a large polaron's model doesn't describe.", "Holes, at the zone-boundary point k = (0.5, 0.5, 0): the conductivity mass is 35, and α uses ⟨√m⟩² = 17. Summed over the polar modes, α is 14.68, and with a mean phonon of 67 meV the length √(ħ/2mω) is 1.8 Å. The polaron is bound by 1730 meV, and its mass is 30000. With the band's anisotropy, the coupling adds to the polaron's mass, to first order, as α = 16.32 would in a round band. By direction and band, the masses run from about 8.5 to 59 or more, so one mass stands for them only roughly. The polaron's binding and mass are unsure, since so strongly coupled a carrier may well trap itself and hop, which a large polaron's model doesn't describe. Many carriers would lie further from the edge than the band was followed, so the conductivity mass and the polaron's mass are rough. None of these numbers for the holes counts as a value, since in r²SCAN another valley at the zone-boundary point k = (0, 1, 0.5), or a flat stretch of the band, lies within 0.05 eV of their edge, and the model leaves that out.", "Each band within 0.12 eV of an edge is calculated out to 0.4 Å⁻¹ from it, and interpolated smoothly between the calculated directions. The conductivity mass is from the carriers' mean squared speed in those bands, by Boltzmann's weights. Their kT is set to two fifths of the phonons' energy, so that a parabolic band's current would be carried at that energy.", "For the coupling and the range of masses, a band is taken as a parabola in each direction, which understates α and the polaron's mass where it flattens further out. Where it doesn't reach the phonons' energy, the parabola is fitted where it comes nearest to that, and is rough. In the coupling, a split-off band counts by its Boltzmann factor at 300 K, or is left out if it's over 0.04 eV away and flat in some direction. A polaron's mass is the conductivity mass times the factor that Feynman's whole solution gives for the ellipsoid that best fits its band."]}, "run_times": {"this_property": ["Our DFT code, r²SCAN DFPT Γ-point phonons, permittivity and Born charges with their ground state (20 atoms, 4×4×4 k-mesh): 4.3 min on 16 vCPUs (AMD EPYC).", "Our DFT code, r²SCAN single point with band energies, 2 runs (20 atoms, 4×4×4 k-mesh): 9 s (bands at 105 k-points) and 13 s (bands at 204 k-points) on 16 vCPUs (AMD EPYC).", "Our DFT code, r²SCAN single point with band energies, 4 runs (20 atoms, 4×4×4 k-mesh): from 9 s (bands at 1 k-point) to 15 s (bands at 18 k-points) on 4 vCPUs (Intel Xeon), summing to 49 s.", "Together these used 78 vCPU-minutes."]}}